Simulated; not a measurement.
{"series": "A film of polar (Pca2₁) Hf₀.₅Zr₀.₅O₂ (001), 8 cation planes thick, at the polar bulk's lattice, between two like electrodes, with Nb in place of all the outermost cations and 1/2 O added for each outermost cation at the top face", "what_changes": "both electrodes", "about": "These values are gathered from the members' own records, and the series may have further members that aren't given here. A pair of members is compared in the methods that have both. The methods disagree on it if two put it in opposite orders, each by more than any stated margin, and it's otherwise too close to tell if one is within that margin. Signs are counted likewise. A percentage is null where the mean size is within the margin. Agreement between methods doesn't show that they're right.", "quantities": [{"quantity": "the electron barrier at the top electrode, with the polarisation pointing towards it, with HSE06's band edges, in eV", "methods_and_checks": ["Each is a shorted, periodic stack at 0 K, relaxed in r²SCAN+rVV10 in VASP from one domain, with interfaces that the learned potential PET-MAD proposed. The other methods are single points on that structure. The electrodes are strained onto the film, by amounts and in cells that can differ between members. An alloy is one ordered arrangement. A stack with an electrode of pure Fe, Co or Ni has collinear spin, and any other has no spin, even if it's magnetic. A barrier is the distance from the Fermi level to the film's band edge, extrapolated to its outermost cations along the straight line of the electrostatic potential at its middle's atoms, whose slope is the field. In a polar (001) fluorite that line is fitted with a tail from each face, which falls to 31% a plane, so its field is the one that the middle would have without the faces' distortions. The values with HSE06's edges are r²SCAN+rVV10's, moved by HSE06's shift of the edge in the film's bulk, so for one bulk their changes are r²SCAN+rVV10's own. These ideal interfaces miss our marks against measured ones, which are rough, oxidised and full of defects. Our 52 barriers with HSE06's edges are a mean of 0.6 eV (28%) off, counting three that we couldn't calculate as wholly wrong, and their changes between electrodes 0.47 eV (94%), with 71% of signs right. In GaN the Fermi level always came out too near the valence band, by up to 1.2 eV. In our own tests, HSE06 in the whole stack differed from its edges alone by a mean of 0.15 eV, and by up to 0.7 (25%). An electrode twice as thick moved two stacks' barriers by up to 0.07 eV (3%), and Quantum ESPRESSO matched VASP's PBEsol barriers to a mean of 0.01 eV (under 1%). Faces of nearly the same energy can have very different barriers, and the search can miss a lower one. Between HfO₂, Hf₀.₅Zr₀.₅O₂ and ZrO₂ on one electrode, beyond the usual shift between those films, 30% of the barriers differed by over 0.25 eV (14% of their mean), and the worst by 2.5 eV, which can reverse the change on switching. So such a difference may come from the face that was found, and not from the film or electrode."], "members": [{"member": "Mo(110)", "note": "Its cell has 79 Å², with an electrode strained by up to 3%. The film is reconstructed at both faces, which can move a barrier by several tenths of an eV.", "HSE06's edges on r²SCAN+rVV10's line-up": 2.18}, {"member": "Ti-ended TiN(111)", "note": "Its cell has 79 Å², with an electrode strained by up to 1%. The film is reconstructed at both faces, which can move a barrier by several tenths of an eV. It has doubts on spin.", "HSE06's edges on r²SCAN+rVV10's line-up": 1.75}, {"member": "W(110)", "note": "Its cell has 79 Å², with an electrode strained by up to 2%.", "HSE06's edges on r²SCAN+rVV10's line-up": 2.04}]}, {"quantity": "the electron barrier at the top electrode, with the polarisation pointing towards it, in eV", "methods_and_checks": ["Each is a shorted, periodic stack at 0 K, relaxed in r²SCAN+rVV10 in VASP from one domain, with interfaces that the learned potential PET-MAD proposed. The other methods are single points on that structure. The electrodes are strained onto the film, by amounts and in cells that can differ between members. An alloy is one ordered arrangement. A stack with an electrode of pure Fe, Co or Ni has collinear spin, and any other has no spin, even if it's magnetic. A barrier is the distance from the Fermi level to the film's band edge, extrapolated to its outermost cations along the straight line of the electrostatic potential at its middle's atoms, whose slope is the field. In a polar (001) fluorite that line is fitted with a tail from each face, which falls to 31% a plane, so its field is the one that the middle would have without the faces' distortions. These ideal interfaces miss our marks against measured ones, which are rough, oxidised and full of defects. Our 52 barriers with HSE06's edges are a mean of 0.6 eV (28%) off, counting three that we couldn't calculate as wholly wrong, and their changes between electrodes 0.47 eV (94%), with 71% of signs right. In GaN the Fermi level always came out too near the valence band, by up to 1.2 eV. In our own tests, HSE06 in the whole stack differed from its edges alone by a mean of 0.15 eV, and by up to 0.7 (25%). An electrode twice as thick moved two stacks' barriers by up to 0.07 eV (3%), and Quantum ESPRESSO matched VASP's PBEsol barriers to a mean of 0.01 eV (under 1%). Faces of nearly the same energy can have very different barriers, and the search can miss a lower one. Between HfO₂, Hf₀.₅Zr₀.₅O₂ and ZrO₂ on one electrode, beyond the usual shift between those films, 30% of the barriers differed by over 0.25 eV (14% of their mean), and the worst by 2.5 eV, which can reverse the change on switching. So such a difference may come from the face that was found, and not from the film or electrode."], "members": [{"member": "Mo(110)", "note": "Its cell has 79 Å², with an electrode strained by up to 3%. The film is reconstructed at both faces, which can move a barrier by several tenths of an eV.", "r²SCAN+rVV10": 1.75, "PBEsol": 1.51, "LDA": 1.46, "RPBE": 1.58, "TASK": 2.13}, {"member": "Ti-ended TiN(111)", "note": "Its cell has 79 Å², with an electrode strained by up to 1%. The film is reconstructed at both faces, which can move a barrier by several tenths of an eV. It has doubts on spin.", "r²SCAN+rVV10": 1.33, "PBEsol": 1.14, "LDA": 1.1, "RPBE": 1.2, "TASK": 1.63}, {"member": "W(110)", "note": "Its cell has 79 Å², with an electrode strained by up to 2%.", "r²SCAN+rVV10": 1.62, "PBEsol": 1.39, "LDA": 1.34, "RPBE": 1.45, "TASK": 1.96}], "agreement": {"margin": 0.05, "all methods": {"on_each_member's_sign": {"agree": 3, "disagree": 0}, "on_each_pair's_order": {"agree": 3, "disagree": 0}}, "PBEsol against r²SCAN+rVV10": {"on_each_member's_sign": {"agree": 3, "disagree": 0}, "on_each_pair's_order": {"agree": 3, "disagree": 0}, "mean_difference": -0.22, "mean_absolute_difference_as_percent_of_the_mean_size": 14.0, "mean_absolute_difference_in_changes_between_members_as_percent_of_their_mean_size": 11.9}, "LDA against r²SCAN+rVV10": {"on_each_member's_sign": {"agree": 3, "disagree": 0}, "on_each_pair's_order": {"agree": 3, "disagree": 0}, "mean_difference": -0.267, "mean_absolute_difference_as_percent_of_the_mean_size": 17.0, "mean_absolute_difference_in_changes_between_members_as_percent_of_their_mean_size": 14.3}, "RPBE against r²SCAN+rVV10": {"on_each_member's_sign": {"agree": 3, "disagree": 0}, "on_each_pair's_order": {"agree": 3, "disagree": 0}, "mean_difference": -0.157, "mean_absolute_difference_as_percent_of_the_mean_size": 10.0, "mean_absolute_difference_in_changes_between_members_as_percent_of_their_mean_size": 9.5}, "TASK against r²SCAN+rVV10": {"on_each_member's_sign": {"agree": 3, "disagree": 0}, "on_each_pair's_order": {"agree": 3, "disagree": 0}, "mean_difference": 0.34, "mean_absolute_difference_as_percent_of_the_mean_size": 21.7, "mean_absolute_difference_in_changes_between_members_as_percent_of_their_mean_size": 19.0}}}, {"quantity": "the electron barrier at the top electrode, with the polarisation pointing away from it, with HSE06's band edges, in eV", "methods_and_checks": ["Each is a shorted, periodic stack at 0 K, relaxed in r²SCAN+rVV10 in VASP from one domain, with interfaces that the learned potential PET-MAD proposed. The other methods are single points on that structure. The electrodes are strained onto the film, by amounts and in cells that can differ between members. An alloy is one ordered arrangement. A stack with an electrode of pure Fe, Co or Ni has collinear spin, and any other has no spin, even if it's magnetic. A barrier is the distance from the Fermi level to the film's band edge, extrapolated to its outermost cations along the straight line of the electrostatic potential at its middle's atoms, whose slope is the field. In a polar (001) fluorite that line is fitted with a tail from each face, which falls to 31% a plane, so its field is the one that the middle would have without the faces' distortions. The values with HSE06's edges are r²SCAN+rVV10's, moved by HSE06's shift of the edge in the film's bulk, so for one bulk their changes are r²SCAN+rVV10's own. These ideal interfaces miss our marks against measured ones, which are rough, oxidised and full of defects. Our 52 barriers with HSE06's edges are a mean of 0.6 eV (28%) off, counting three that we couldn't calculate as wholly wrong, and their changes between electrodes 0.47 eV (94%), with 71% of signs right. In GaN the Fermi level always came out too near the valence band, by up to 1.2 eV. In our own tests, HSE06 in the whole stack differed from its edges alone by a mean of 0.15 eV, and by up to 0.7 (25%). An electrode twice as thick moved two stacks' barriers by up to 0.07 eV (3%), and Quantum ESPRESSO matched VASP's PBEsol barriers to a mean of 0.01 eV (under 1%). Faces of nearly the same energy can have very different barriers, and the search can miss a lower one. Between HfO₂, Hf₀.₅Zr₀.₅O₂ and ZrO₂ on one electrode, beyond the usual shift between those films, 30% of the barriers differed by over 0.25 eV (14% of their mean), and the worst by 2.5 eV, which can reverse the change on switching. So such a difference may come from the face that was found, and not from the film or electrode."], "members": [{"member": "Mo(110)", "note": "Its cell has 79 Å², with an electrode strained by up to 3%. The film is reconstructed at both faces, which can move a barrier by several tenths of an eV.", "HSE06's edges on r²SCAN+rVV10's line-up": 2.52}, {"member": "Ti-ended TiN(111)", "note": "Its cell has 79 Å², with an electrode strained by up to 1%. The film is reconstructed at both faces, which can move a barrier by several tenths of an eV. It has doubts on spin.", "HSE06's edges on r²SCAN+rVV10's line-up": 2.05}, {"member": "W(110)", "note": "Its cell has 79 Å², with an electrode strained by up to 2%.", "HSE06's edges on r²SCAN+rVV10's line-up": 2.12}]}, {"quantity": "the electron barrier at the top electrode, with the polarisation pointing away from it, in eV", "methods_and_checks": ["Each is a shorted, periodic stack at 0 K, relaxed in r²SCAN+rVV10 in VASP from one domain, with interfaces that the learned potential PET-MAD proposed. The other methods are single points on that structure. The electrodes are strained onto the film, by amounts and in cells that can differ between members. An alloy is one ordered arrangement. A stack with an electrode of pure Fe, Co or Ni has collinear spin, and any other has no spin, even if it's magnetic. A barrier is the distance from the Fermi level to the film's band edge, extrapolated to its outermost cations along the straight line of the electrostatic potential at its middle's atoms, whose slope is the field. In a polar (001) fluorite that line is fitted with a tail from each face, which falls to 31% a plane, so its field is the one that the middle would have without the faces' distortions. These ideal interfaces miss our marks against measured ones, which are rough, oxidised and full of defects. Our 52 barriers with HSE06's edges are a mean of 0.6 eV (28%) off, counting three that we couldn't calculate as wholly wrong, and their changes between electrodes 0.47 eV (94%), with 71% of signs right. In GaN the Fermi level always came out too near the valence band, by up to 1.2 eV. In our own tests, HSE06 in the whole stack differed from its edges alone by a mean of 0.15 eV, and by up to 0.7 (25%). An electrode twice as thick moved two stacks' barriers by up to 0.07 eV (3%), and Quantum ESPRESSO matched VASP's PBEsol barriers to a mean of 0.01 eV (under 1%). Faces of nearly the same energy can have very different barriers, and the search can miss a lower one. Between HfO₂, Hf₀.₅Zr₀.₅O₂ and ZrO₂ on one electrode, beyond the usual shift between those films, 30% of the barriers differed by over 0.25 eV (14% of their mean), and the worst by 2.5 eV, which can reverse the change on switching. So such a difference may come from the face that was found, and not from the film or electrode."], "members": [{"member": "Mo(110)", "note": "Its cell has 79 Å², with an electrode strained by up to 3%. The film is reconstructed at both faces, which can move a barrier by several tenths of an eV.", "r²SCAN+rVV10": 2.09, "PBEsol": 1.82, "LDA": 1.78, "RPBE": 1.89, "TASK": 2.48}, {"member": "Ti-ended TiN(111)", "note": "Its cell has 79 Å², with an electrode strained by up to 1%. The film is reconstructed at both faces, which can move a barrier by several tenths of an eV. It has doubts on spin.", "r²SCAN+rVV10": 1.63, "PBEsol": 1.43, "LDA": 1.41, "RPBE": 1.48, "TASK": 1.92}, {"member": "W(110)", "note": "Its cell has 79 Å², with an electrode strained by up to 2%.", "r²SCAN+rVV10": 1.7, "PBEsol": 1.46, "LDA": 1.43, "RPBE": 1.52, "TASK": 2.05}], "agreement": {"margin": 0.05, "all methods": {"on_each_member's_sign": {"agree": 3, "disagree": 0}, "on_each_pair's_order": {"agree": 2, "disagree": 0, "too_close_to_tell": 1}}, "PBEsol against r²SCAN+rVV10": {"on_each_member's_sign": {"agree": 3, "disagree": 0}, "on_each_pair's_order": {"agree": 2, "disagree": 0, "too_close_to_tell": 1}, "mean_difference": -0.237, "mean_absolute_difference_as_percent_of_the_mean_size": 13.1, "mean_absolute_difference_in_changes_between_members_as_percent_of_their_mean_size": 15.2}, "LDA against r²SCAN+rVV10": {"on_each_member's_sign": {"agree": 3, "disagree": 0}, "on_each_pair's_order": {"agree": 2, "disagree": 0, "too_close_to_tell": 1}, "mean_difference": -0.267, "mean_absolute_difference_as_percent_of_the_mean_size": 14.8, "mean_absolute_difference_in_changes_between_members_as_percent_of_their_mean_size": 19.6}, "RPBE against r²SCAN+rVV10": {"on_each_member's_sign": {"agree": 3, "disagree": 0}, "on_each_pair's_order": {"agree": 2, "disagree": 0, "too_close_to_tell": 1}, "mean_difference": -0.177, "mean_absolute_difference_as_percent_of_the_mean_size": 9.8, "mean_absolute_difference_in_changes_between_members_as_percent_of_their_mean_size": 10.9}, "TASK against r²SCAN+rVV10": {"on_each_member's_sign": {"agree": 3, "disagree": 0}, "on_each_pair's_order": {"agree": 3, "disagree": 0}, "mean_difference": 0.343, "mean_absolute_difference_as_percent_of_the_mean_size": 19.0, "mean_absolute_difference_in_changes_between_members_as_percent_of_their_mean_size": 21.7}}}, {"quantity": "the upward polarisation in the film's middle, as a share of the bulk's at the same strain, after relaxing from the upward state", "methods_and_checks": ["Each is a shorted, periodic stack at 0 K, relaxed in r²SCAN+rVV10 in VASP from one domain, with interfaces that the learned potential PET-MAD proposed. The other methods are single points on that structure. The electrodes are strained onto the film, by amounts and in cells that can differ between members. An alloy is one ordered arrangement. A stack with an electrode of pure Fe, Co or Ni has collinear spin, and any other has no spin, even if it's magnetic. The barriers' changes on switching also miss our mark. Eight are a mean of 0.7 eV (130%) from measured ones, which is worse than guessing no change. SrRuO₃'s screening length on BaTiO₃ is 2.1 and 3.4 times two measured ones. An electrode twice as thick moved two stacks' changes by 0.05 eV (14 and 10%). Faces of nearly the same energy can have very different barriers, and the search can miss a lower one. Between HfO₂, Hf₀.₅Zr₀.₅O₂ and ZrO₂ on one electrode, beyond the usual shift between those films, 30% of the barriers differed by over 0.25 eV (14% of their mean), and the worst by 2.5 eV, which can reverse the change on switching. So such a difference may come from the face that was found, and not from the film or electrode."], "members": [{"member": "Mo(110)", "note": "Its cell has 79 Å², with an electrode strained by up to 3%. The film is reconstructed at both faces, which can move a barrier by several tenths of an eV.", "r²SCAN+rVV10": 1.02}, {"member": "Ti-ended TiN(111)", "note": "Its cell has 79 Å², with an electrode strained by up to 1%. The film is reconstructed at both faces, which can move a barrier by several tenths of an eV. It has doubts on spin.", "r²SCAN+rVV10": 1.05}, {"member": "W(110)", "note": "Its cell has 79 Å², with an electrode strained by up to 2%.", "r²SCAN+rVV10": 1.01}]}, {"quantity": "the downward polarisation in the film's middle, as a share of the bulk's at the same strain, after relaxing from the downward state", "methods_and_checks": ["Each is a shorted, periodic stack at 0 K, relaxed in r²SCAN+rVV10 in VASP from one domain, with interfaces that the learned potential PET-MAD proposed. The other methods are single points on that structure. The electrodes are strained onto the film, by amounts and in cells that can differ between members. An alloy is one ordered arrangement. A stack with an electrode of pure Fe, Co or Ni has collinear spin, and any other has no spin, even if it's magnetic. The barriers' changes on switching also miss our mark. Eight are a mean of 0.7 eV (130%) from measured ones, which is worse than guessing no change. SrRuO₃'s screening length on BaTiO₃ is 2.1 and 3.4 times two measured ones. An electrode twice as thick moved two stacks' changes by 0.05 eV (14 and 10%). Faces of nearly the same energy can have very different barriers, and the search can miss a lower one. Between HfO₂, Hf₀.₅Zr₀.₅O₂ and ZrO₂ on one electrode, beyond the usual shift between those films, 30% of the barriers differed by over 0.25 eV (14% of their mean), and the worst by 2.5 eV, which can reverse the change on switching. So such a difference may come from the face that was found, and not from the film or electrode."], "members": [{"member": "Mo(110)", "note": "Its cell has 79 Å², with an electrode strained by up to 3%. The film is reconstructed at both faces, which can move a barrier by several tenths of an eV.", "r²SCAN+rVV10": 0.89}, {"member": "Ti-ended TiN(111)", "note": "Its cell has 79 Å², with an electrode strained by up to 1%. The film is reconstructed at both faces, which can move a barrier by several tenths of an eV. It has doubts on spin.", "r²SCAN+rVV10": 0.77}, {"member": "W(110)", "note": "Its cell has 79 Å², with an electrode strained by up to 2%.", "r²SCAN+rVV10": 1.06}]}, {"quantity": "the top electrode's electron barrier with the polarisation pointing away from it, less that with it pointing towards it, in eV", "methods_and_checks": ["Each is a shorted, periodic stack at 0 K, relaxed in r²SCAN+rVV10 in VASP from one domain, with interfaces that the learned potential PET-MAD proposed. The other methods are single points on that structure. The electrodes are strained onto the film, by amounts and in cells that can differ between members. An alloy is one ordered arrangement. A stack with an electrode of pure Fe, Co or Ni has collinear spin, and any other has no spin, even if it's magnetic. A barrier is the distance from the Fermi level to the film's band edge, extrapolated to its outermost cations along the straight line of the electrostatic potential at its middle's atoms, whose slope is the field. In a polar (001) fluorite that line is fitted with a tail from each face, which falls to 31% a plane, so its field is the one that the middle would have without the faces' distortions. A cubic electrode on a perovskite starts from one registry in both polarities, and otherwise each polarity has its own lowest interfaces. A change in their bonding can outweigh the imperfect screening, and reverse the sign. The barriers' changes on switching also miss our mark. Eight are a mean of 0.7 eV (130%) from measured ones, which is worse than guessing no change. SrRuO₃'s screening length on BaTiO₃ is 2.1 and 3.4 times two measured ones. An electrode twice as thick moved two stacks' changes by 0.05 eV (14 and 10%). Faces of nearly the same energy can have very different barriers, and the search can miss a lower one. Between HfO₂, Hf₀.₅Zr₀.₅O₂ and ZrO₂ on one electrode, beyond the usual shift between those films, 30% of the barriers differed by over 0.25 eV (14% of their mean), and the worst by 2.5 eV, which can reverse the change on switching. So such a difference may come from the face that was found, and not from the film or electrode."], "members": [{"member": "Mo(110)", "note": "Its cell has 79 Å², with an electrode strained by up to 3%. The film is reconstructed at both faces, which can move a barrier by several tenths of an eV.", "r²SCAN+rVV10": 0.34, "PBEsol": 0.31, "LDA": 0.32, "RPBE": 0.31, "TASK": 0.35}, {"member": "Ti-ended TiN(111)", "note": "Its cell has 79 Å², with an electrode strained by up to 1%. The film is reconstructed at both faces, which can move a barrier by several tenths of an eV. It has doubts on spin.", "r²SCAN+rVV10": 0.3, "PBEsol": 0.3, "LDA": 0.31, "RPBE": 0.29, "TASK": 0.29}, {"member": "W(110)", "note": "Its cell has 79 Å², with an electrode strained by up to 2%.", "r²SCAN+rVV10": 0.08, "PBEsol": 0.07, "LDA": 0.09, "RPBE": 0.07, "TASK": 0.09}], "agreement": {"margin": 0.05, "all methods": {"on_each_member's_sign": {"agree": 3, "disagree": 0}, "on_each_pair's_order": {"agree": 2, "disagree": 0, "too_close_to_tell": 1}}, "PBEsol against r²SCAN+rVV10": {"on_each_member's_sign": {"agree": 3, "disagree": 0}, "on_each_pair's_order": {"agree": 2, "disagree": 0, "too_close_to_tell": 1}, "mean_difference": -0.0133, "mean_absolute_difference_as_percent_of_the_mean_size": 5.6, "mean_absolute_difference_in_changes_between_members_as_percent_of_their_mean_size": 11.5}, "LDA against r²SCAN+rVV10": {"on_each_member's_sign": {"agree": 3, "disagree": 0}, "on_each_pair's_order": {"agree": 2, "disagree": 0, "too_close_to_tell": 1}, "mean_difference": 0.0, "mean_absolute_difference_as_percent_of_the_mean_size": 5.6, "mean_absolute_difference_in_changes_between_members_as_percent_of_their_mean_size": 11.5}, "RPBE against r²SCAN+rVV10": {"on_each_member's_sign": {"agree": 3, "disagree": 0}, "on_each_pair's_order": {"agree": 2, "disagree": 0, "too_close_to_tell": 1}, "mean_difference": -0.0167, "mean_absolute_difference_as_percent_of_the_mean_size": 6.9, "mean_absolute_difference_in_changes_between_members_as_percent_of_their_mean_size": 7.7}, "TASK against r²SCAN+rVV10": {"on_each_member's_sign": {"agree": 3, "disagree": 0}, "on_each_pair's_order": {"agree": 2, "disagree": 0, "too_close_to_tell": 1}, "mean_difference": 0.00333, "mean_absolute_difference_as_percent_of_the_mean_size": 4.2, "mean_absolute_difference_in_changes_between_members_as_percent_of_their_mean_size": 7.7}}}, {"quantity": "the top electrode's effective screening length, in Å", "methods_and_checks": ["Each is a shorted, periodic stack at 0 K, relaxed in r²SCAN+rVV10 in VASP from one domain, with interfaces that the learned potential PET-MAD proposed. The other methods are single points on that structure. The electrodes are strained onto the film, by amounts and in cells that can differ between members. An alloy is one ordered arrangement. A stack with an electrode of pure Fe, Co or Ni has collinear spin, and any other has no spin, even if it's magnetic. A barrier is the distance from the Fermi level to the film's band edge, extrapolated to its outermost cations along the straight line of the electrostatic potential at its middle's atoms, whose slope is the field. In a polar (001) fluorite that line is fitted with a tail from each face, which falls to 31% a plane, so its field is the one that the middle would have without the faces' distortions. The effective screening length is ε₀ times the barrier's change on switching, over the displacement field's. A cubic electrode on a perovskite starts from one registry in both polarities, and otherwise each polarity has its own lowest interfaces. A change in their bonding can outweigh the imperfect screening, and reverse the sign. The barriers' changes on switching also miss our mark. Eight are a mean of 0.7 eV (130%) from measured ones, which is worse than guessing no change. SrRuO₃'s screening length on BaTiO₃ is 2.1 and 3.4 times two measured ones. An electrode twice as thick moved two stacks' changes by 0.05 eV (14 and 10%). Faces of nearly the same energy can have very different barriers, and the search can miss a lower one. Between HfO₂, Hf₀.₅Zr₀.₅O₂ and ZrO₂ on one electrode, beyond the usual shift between those films, 30% of the barriers differed by over 0.25 eV (14% of their mean), and the worst by 2.5 eV, which can reverse the change on switching. So such a difference may come from the face that was found, and not from the film or electrode."], "members": [{"member": "Mo(110)", "note": "Its cell has 79 Å², with an electrode strained by up to 3%. The film is reconstructed at both faces, which can move a barrier by several tenths of an eV.", "r²SCAN+rVV10": 0.029}, {"member": "Ti-ended TiN(111)", "note": "Its cell has 79 Å², with an electrode strained by up to 1%. The film is reconstructed at both faces, which can move a barrier by several tenths of an eV. It has doubts on spin.", "r²SCAN+rVV10": 0.027}, {"member": "W(110)", "note": "Its cell has 79 Å², with an electrode strained by up to 2%.", "r²SCAN+rVV10": 0.006}]}, {"quantity": "the built-in voltage, as the top's electron barrier less the bottom's at no displacement field, in V", "methods_and_checks": ["Each is a shorted, periodic stack at 0 K, relaxed in r²SCAN+rVV10 in VASP from one domain, with interfaces that the learned potential PET-MAD proposed. The other methods are single points on that structure. The electrodes are strained onto the film, by amounts and in cells that can differ between members. An alloy is one ordered arrangement. A stack with an electrode of pure Fe, Co or Ni has collinear spin, and any other has no spin, even if it's magnetic. A barrier is the distance from the Fermi level to the film's band edge, extrapolated to its outermost cations along the straight line of the electrostatic potential at its middle's atoms, whose slope is the field. In a polar (001) fluorite that line is fitted with a tail from each face, which falls to 31% a plane, so its field is the one that the middle would have without the faces' distortions. The four built-in voltages that we checked against measurements were a mean of 1.3 V (about 190%) off, and two had the wrong sign. Faces of nearly the same energy can have very different barriers, and the search can miss a lower one. Between HfO₂, Hf₀.₅Zr₀.₅O₂ and ZrO₂ on one electrode, beyond the usual shift between those films, 30% of the barriers differed by over 0.25 eV (14% of their mean), and the worst by 2.5 eV, which can reverse the change on switching. So such a difference may come from the face that was found, and not from the film or electrode."], "members": [{"member": "Mo(110)", "note": "Its cell has 79 Å², with an electrode strained by up to 3%. The film is reconstructed at both faces, which can move a barrier by several tenths of an eV.", "r²SCAN+rVV10": 0.39, "PBEsol": 0.38, "LDA": 0.39, "RPBE": 0.38, "TASK": 0.45}, {"member": "Ti-ended TiN(111)", "note": "Its cell has 79 Å², with an electrode strained by up to 1%. The film is reconstructed at both faces, which can move a barrier by several tenths of an eV. It has doubts on spin.", "r²SCAN+rVV10": 0.91, "PBEsol": 0.84, "LDA": 0.84, "RPBE": 0.86, "TASK": 1.02}, {"member": "W(110)", "note": "Its cell has 79 Å², with an electrode strained by up to 2%.", "r²SCAN+rVV10": -0.1, "PBEsol": -0.07, "LDA": -0.05, "RPBE": -0.07, "TASK": -0.09}], "agreement": {"margin": 0.05, "all methods": {"on_each_member's_sign": {"agree": 2, "disagree": 0, "too_close_to_tell": 1}, "on_each_pair's_order": {"agree": 3, "disagree": 0}}, "PBEsol against r²SCAN+rVV10": {"on_each_member's_sign": {"agree": 3, "disagree": 0}, "on_each_pair's_order": {"agree": 3, "disagree": 0}, "mean_difference": -0.0167, "mean_absolute_difference_as_percent_of_the_mean_size": 7.9, "mean_absolute_difference_in_changes_between_members_as_percent_of_their_mean_size": 9.9}, "LDA against r²SCAN+rVV10": {"on_each_member's_sign": {"agree": 2, "disagree": 0, "too_close_to_tell": 1}, "on_each_pair's_order": {"agree": 3, "disagree": 0}, "mean_difference": -0.00667, "mean_absolute_difference_as_percent_of_the_mean_size": 8.6, "mean_absolute_difference_in_changes_between_members_as_percent_of_their_mean_size": 11.9}, "RPBE against r²SCAN+rVV10": {"on_each_member's_sign": {"agree": 3, "disagree": 0}, "on_each_pair's_order": {"agree": 3, "disagree": 0}, "mean_difference": -0.01, "mean_absolute_difference_as_percent_of_the_mean_size": 6.4, "mean_absolute_difference_in_changes_between_members_as_percent_of_their_mean_size": 7.9}, "TASK against r²SCAN+rVV10": {"on_each_member's_sign": {"agree": 3, "disagree": 0}, "on_each_pair's_order": {"agree": 3, "disagree": 0}, "mean_difference": 0.06, "mean_absolute_difference_as_percent_of_the_mean_size": 12.9, "mean_absolute_difference_in_changes_between_members_as_percent_of_their_mean_size": 9.9}}}, {"quantity": "the energy polarised upwards less downwards, in J/m²", "methods_and_checks": ["Each is a shorted, periodic stack at 0 K, relaxed in r²SCAN+rVV10 in VASP from one domain, with interfaces that the learned potential PET-MAD proposed. The other methods are single points on that structure. The electrodes are strained onto the film, by amounts and in cells that can differ between members. An alloy is one ordered arrangement. A stack with an electrode of pure Fe, Co or Ni has collinear spin, and any other has no spin, even if it's magnetic. These energies have no measured values to be checked against. Faces of nearly the same energy can have very different barriers, and the search can miss a lower one. Between HfO₂, Hf₀.₅Zr₀.₅O₂ and ZrO₂ on one electrode, beyond the usual shift between those films, 30% of the barriers differed by over 0.25 eV (14% of their mean), and the worst by 2.5 eV, which can reverse the change on switching. So such a difference may come from the face that was found, and not from the film or electrode."], "members": [{"member": "Mo(110)", "note": "Its cell has 79 Å², with an electrode strained by up to 3%. The film is reconstructed at both faces, which can move a barrier by several tenths of an eV.", "r²SCAN+rVV10": -0.69, "PBEsol": -0.64, "LDA": -0.69, "RPBE": -0.51}, {"member": "Ti-ended TiN(111)", "note": "Its cell has 79 Å², with an electrode strained by up to 1%. The film is reconstructed at both faces, which can move a barrier by several tenths of an eV. It has doubts on spin.", "r²SCAN+rVV10": -0.46, "PBEsol": -0.33, "LDA": -0.28, "RPBE": -0.42}, {"member": "W(110)", "note": "Its cell has 79 Å², with an electrode strained by up to 2%.", "r²SCAN+rVV10": -0.63, "PBEsol": -0.58, "LDA": -0.64, "RPBE": -0.45}], "agreement": {"margin": 0.03, "all methods": {"on_each_member's_sign": {"agree": 3, "disagree": 0}, "on_each_pair's_order": {"agree": 2, "disagree": 0, "too_close_to_tell": 1}}, "PBEsol against r²SCAN+rVV10": {"on_each_member's_sign": {"agree": 3, "disagree": 0}, "on_each_pair's_order": {"agree": 3, "disagree": 0}, "mean_difference": 0.0767, "mean_absolute_difference_as_percent_of_the_mean_size": 12.9, "mean_absolute_difference_in_changes_between_members_as_percent_of_their_mean_size": 34.8}, "LDA against r²SCAN+rVV10": {"on_each_member's_sign": {"agree": 3, "disagree": 0}, "on_each_pair's_order": {"agree": 3, "disagree": 0}, "mean_difference": 0.0567, "mean_absolute_difference_as_percent_of_the_mean_size": 10.7, "mean_absolute_difference_in_changes_between_members_as_percent_of_their_mean_size": 82.6}, "RPBE against r²SCAN+rVV10": {"on_each_member's_sign": {"agree": 3, "disagree": 0}, "on_each_pair's_order": {"agree": 2, "disagree": 0, "too_close_to_tell": 1}, "mean_difference": 0.133, "mean_absolute_difference_as_percent_of_the_mean_size": 22.5, "mean_absolute_difference_in_changes_between_members_as_percent_of_their_mean_size": 60.9}}}]}